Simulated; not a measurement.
{"formula": "MnNiSi", "space_group": "P-62m", "property": "Bader charges", "method": {"name": "r²SCAN, with Bader's analysis of the density", "program": "our DFT code", "known_error": "In our tests on over 100 crystals, our DFT code's and VASP's mean charges of an element differed by 0.01 e in the median, and by about 0.3 e at most, in perchlorates, where our DFT code's match a calculation with all the electrons."}, "notes": ["Sites are numbered by element in the order of the structure's list, and are given only where an element's atoms differ by 0.05 e or more.", "A Bader charge is not an oxidation state: in a salt it's usually smaller, and in an alloy it also counts how the atoms share the space.", "Our own script averages the atoms' charges, and gives any maximum of the density on a bond between two like atoms of a non-metal or metalloid to those atoms.", "Electrons between the atoms, as in an electride, count as an atom's unless the density has a maximum there.", "The remaining notes are on the crystal's structure and ground state.", "r²SCAN can give a metal moments that are too large, or that the real one lacks, and can choose the wrong order.", "r²SCAN's large moments on Mn made several metals' volumes over 5% too large in our tests."], "caution": "The crystal's structure or ground state is in some doubt; see the notes after the results.", "values": {"mean_charges_e": {"Mn": 0.7, "Ni": -0.56, "Si": -0.14}, "charges_of_unlike_sites_e": {"Si1": 0.01, "Si2": -0.21}, "mean_basin_volumes_Å3": {"Mn": 10.7, "Ni": 12.3, "Si": 13.1}}, "structure": {"cell": {"a": 5.945, "c": 3.547}, "sites": [["Mn", "3f", 0.419, 0, 0], ["Ni", "3g", 0.7504, 0, 0.5], ["Si", "1a", 0, 0, 0], ["Si", "2d", "1/3", "2/3", 0.5]], "relaxed_in": "r²SCAN", "starting_structure": "a calculated one from the Open Quantum Materials Database"}, "ground_state": {"method": "r²SCAN", "program": "our DFT code", "energy_above_hull_meV_per_atom": 6, "magnetic_order": "ferromagnetic", "kind_of_order_is_decided_in_this_method": false}, "notes_on_the_results": {"notes": ["The remaining notes are on the crystal's structure and ground state.", "The crystal lies 6 meV per atom above another structure of this formula, one from the Materials Project in space group Pnma.", "The magnetic order is undecided, since the lowest states are too close to rank with confidence."]}, "run_times": {"this_property": ["Our DFT code, r²SCAN single point with Bader charges (9 atoms, 1,296 k-points, spin-polarised): 2.2 min on 4 vCPUs (AMD EPYC)."]}}